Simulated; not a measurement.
{"formula": "BaCeO3", "space_group": "R-3c", "property": "elastic stiffness", "method": {"name": "r²SCAN, from the stresses under small strains with the atoms relaxed, at 0 K", "program": "dft", "known_error": "In our tests of r²SCAN on semiconductors and insulators without moments, the bulk modulus was typically 6% from the measured one (167 crystals), and the shear modulus 4%, mostly too high (57)."}, "notes": ["The remaining notes are on the crystal's structure and ground state.", "The gap in r²SCAN is typically 20 to 30% too narrow, by our tests."], "caution": "Some of these results are doubtful; see the notes after them.", "values": {"bulk_modulus_GPa": null, "shear_modulus_GPa": null, "young_modulus_GPa": null, "poisson_ratio": null, "elastically_stable": null, "elastic_constants_GPa": null, "density_g_per_cm3": 6.3}, "measured": ["Measured on BaCeO3 (perovskite type, Pnma): density 6.355 g/cm³ (X-ray cell volume).", "Measured on BaCeO3 (tetragonal perovskite): density 6.363 g/cm³ (theoretical density)."], "structure": {"cell": {"a": 6.273, "c": 15.116}, "sites": [["Ba", "6a", 0, 0, 0.25], ["Ce", "6b", 0, 0, 0], ["O", "18e", 0.4289, 0, 0.25]], "relaxed_in": "r²SCAN", "starting_structure": "a calculated one from the Materials Project"}, "ground_state": {"method": "r²SCAN", "program": "dft", "energy_above_hull_meV_per_atom": 0, "magnetic_order": "none"}, "notes_on_the_results": {"notes": ["A strain of about 1% moves atoms by up to 0.29 Å, too far for the stresses to be taken as linear in it, so there are no reliable elastic constants. The crystal is very soft along that motion, or unstable. Atoms of the site O move furthest, one of them roughly along [21−1], under the strain ε₃ = +1%, ε₄ = +0.7%, ε₅ = −1.3% (x along a and y in the plane of a and b).", "A linear fit to the stresses all the same gives, in GPa, C₁₁ = 187, C₁₂ = 147, C₁₃ = 81.9, C₃₃ = 147, C₄₄ = 35.4, C₁₄ = 22.7 (atoms relaxed under strains of about 1%, x along a and y in the plane of a and b). Hill's mean of those gives a bulk modulus of 123 GPa and a shear modulus of 20.1 GPa. These numbers may be far off, and don't count as results."]}, "run_times": {"this_property": ["r²SCAN relaxation in a fixed cell for the elastic constants, 4 runs (10 atoms, 5×5×5 k-mesh): from 1.9 min (12 steps) to 3.0 min (13 steps) on 4 vCPUs (Intel Xeon 6975P-C), summing to 9.0 min."]}}